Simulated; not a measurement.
{"series": "Exchange of hydroxide, oxide or water for C₂H₄O₂, to give Sn(IV) with n × acetate, at a net charge of 0", "what_changes": "the number of ligands, n", "about": "These values are gathered from the members' own records, and the series may have further members that aren't given here. A pair of members is compared in the methods that have both. The methods disagree on it if two put it in opposite orders, each by more than any stated margin, and it's otherwise too close to tell if one is within that margin. Signs are counted likewise. A percentage is null where the mean size is within the margin. Agreement between methods doesn't show that they're right.", "quantities": [{"quantity": "log₁₀ K of exchange, with 12 outer waters", "methods_and_checks": ["Single points in def2-TZVPD and SMD water, with any CCSD(T) in a local approximation (DLPNO) and near its basis limit, on B3LYP-D4's structures and vibrations of the lowest forms that a learned potential proposed, at 25 °C. Any CCSD(T) has ωB97M-V's outer waters. All methods share their arrangements, which scatter by about 6 kJ/mol a solute, so small differences between members may be chance. We found too few measured constants of this sort to check it. As a rough guide, this is the check of our binding constants. Against 553 binding constants that were measured, or follow from measured constants, ωB97M-V's values with 12 outer waters were 2.5 powers of ten off on average (50% of their mean size), with a mean error of +1.8."], "members": [{"member": "n = 1", "note": "[Sn(OH)₄(H₂O)₂] + C₂H₄O₂ ⇌ [Sn(C₂H₃O₂)(OH)₃(H₂O)₂] + H₂O.", "ωB97M-V": 4.0, "PBE0-D3(BJ)": 3.5, "r²SCAN-D4": 3.2, "CCSD(T)": 3.9}, {"member": "n = 2", "note": "[Sn(C₂H₃O₂)(OH)₃(H₂O)₂] + C₂H₄O₂ ⇌ [Sn(C₂H₃O₂)₂(OH)₂(H₂O)₂] + H₂O.", "ωB97M-V": 0.6, "PBE0-D3(BJ)": 0.3, "r²SCAN-D4": 0.0, "CCSD(T)": 0.2}], "agreement": {"margin": 0.5, "all methods": {"on_each_member's_sign": {"agree": 1, "disagree": 0, "too_close_to_tell": 1}, "on_each_pair's_order": {"agree": 1, "disagree": 0}}, "PBE0-D3(BJ) against ωB97M-V": {"on_each_member's_sign": {"agree": 1, "disagree": 0, "too_close_to_tell": 1}, "on_each_pair's_order": {"agree": 1, "disagree": 0}, "mean_difference": -0.4, "mean_absolute_difference_as_percent_of_the_mean_size": 17.4, "mean_absolute_difference_in_changes_between_members_as_percent_of_their_mean_size": 5.9}, "r²SCAN-D4 against ωB97M-V": {"on_each_member's_sign": {"agree": 1, "disagree": 0, "too_close_to_tell": 1}, "on_each_pair's_order": {"agree": 1, "disagree": 0}, "mean_difference": -0.7, "mean_absolute_difference_as_percent_of_the_mean_size": 30.4, "mean_absolute_difference_in_changes_between_members_as_percent_of_their_mean_size": 5.9}, "CCSD(T) against ωB97M-V": {"on_each_member's_sign": {"agree": 1, "disagree": 0, "too_close_to_tell": 1}, "on_each_pair's_order": {"agree": 1, "disagree": 0}, "mean_difference": -0.25, "mean_absolute_difference_as_percent_of_the_mean_size": 10.9, "mean_absolute_difference_in_changes_between_members_as_percent_of_their_mean_size": 8.8}}}, {"quantity": "log₁₀ K of exchange, with no outer waters", "methods_and_checks": ["Single points in def2-TZVPD and SMD water, with any CCSD(T) in a local approximation (DLPNO) and near its basis limit, on B3LYP-D4's structures and vibrations of the lowest forms that a learned potential proposed, at 25 °C. Each species' form was chosen by ωB97M-V, allowing for outer waters, and so needn't be its lowest without them, or in another method. We found too few measured constants of this sort to check it. As a rough guide, this is the check of our binding constants. Against 553 binding constants that were measured, or follow from measured constants, ωB97M-V's values with no outer waters were 9.3 powers of ten off on average (185% of their mean size), with a mean error of +9.3."], "members": [{"member": "n = 1", "note": "[Sn(OH)₄(H₂O)₂] + C₂H₄O₂ ⇌ [Sn(C₂H₃O₂)(OH)₃(H₂O)₂] + H₂O.", "ωB97M-V": 1.9, "PBE0-D3(BJ)": 2.6, "r²SCAN-D4": 2.7, "LC-ωPBE-D3(BJ)": 2.2, "CCSD(T)": 1.8}, {"member": "n = 2", "note": "[Sn(C₂H₃O₂)(OH)₃(H₂O)₂] + C₂H₄O₂ ⇌ [Sn(C₂H₃O₂)₂(OH)₂(H₂O)₂] + H₂O.", "ωB97M-V": 1.7, "PBE0-D3(BJ)": 2.6, "r²SCAN-D4": 2.6, "LC-ωPBE-D3(BJ)": 2.2, "CCSD(T)": 1.4}], "agreement": {"margin": 0.5, "all methods": {"on_each_member's_sign": {"agree": 2, "disagree": 0}, "on_each_pair's_order": {"agree": 0, "disagree": 0, "too_close_to_tell": 1}}, "PBE0-D3(BJ) against ωB97M-V": {"on_each_member's_sign": {"agree": 2, "disagree": 0}, "on_each_pair's_order": {"agree": 0, "disagree": 0, "too_close_to_tell": 1}, "mean_difference": 0.8, "mean_absolute_difference_as_percent_of_the_mean_size": 44.4, "mean_absolute_difference_in_changes_between_members_as_percent_of_their_mean_size": null}, "r²SCAN-D4 against ωB97M-V": {"on_each_member's_sign": {"agree": 2, "disagree": 0}, "on_each_pair's_order": {"agree": 0, "disagree": 0, "too_close_to_tell": 1}, "mean_difference": 0.85, "mean_absolute_difference_as_percent_of_the_mean_size": 47.2, "mean_absolute_difference_in_changes_between_members_as_percent_of_their_mean_size": null}, "LC-ωPBE-D3(BJ) against ωB97M-V": {"on_each_member's_sign": {"agree": 2, "disagree": 0}, "on_each_pair's_order": {"agree": 0, "disagree": 0, "too_close_to_tell": 1}, "mean_difference": 0.4, "mean_absolute_difference_as_percent_of_the_mean_size": 22.2, "mean_absolute_difference_in_changes_between_members_as_percent_of_their_mean_size": null}, "CCSD(T) against ωB97M-V": {"on_each_member's_sign": {"agree": 2, "disagree": 0}, "on_each_pair's_order": {"agree": 0, "disagree": 0, "too_close_to_tell": 1}, "mean_difference": -0.2, "mean_absolute_difference_as_percent_of_the_mean_size": 11.1, "mean_absolute_difference_in_changes_between_members_as_percent_of_their_mean_size": null}}}, {"quantity": "the product's shortest bond from the centre to that ligand, in Å", "methods_and_checks": ["B3LYP-D4 in C-PCM water, with no outer waters. Each species' form was chosen by ωB97M-V, allowing for outer waters, and so needn't be its lowest without them, or in another method."], "members": [{"member": "n = 1", "note": "In [Sn(C₂H₃O₂)(OH)₃(H₂O)₂].", "B3LYP-D4": 2.112}, {"member": "n = 2", "note": "In [Sn(C₂H₃O₂)₂(OH)₂(H₂O)₂].", "B3LYP-D4": 2.111}]}]}